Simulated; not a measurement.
{"formula": "Sr4AlRuO8", "space_group": "Cmmm", "property": "surface energy and band edges", "of": {"face": "(1 0 1)", "termination": "Sr4AlRuO8, with Sr4AlRuO8 at 1.92 Å beneath it as cut"}, "method": {"name": "r²SCAN on a slab, with HSE06 for the band edges that are marked so", "program": "dft", "known_error": "Magnets with a gap are untested, and on ten faces of other crystals ionisation energies were on average 0.8 eV too low in r²SCAN and 0.4 eV off in HSE06, and up to 1.7 and 1.1 too low."}, "notes": ["The slab was started in the crystal's magnetic order, and no other was tried at the face.", "The band edges are the crystal's own, and leave out the face's states in the gap.", "The moments are sizes, for each element's outermost atoms, however deep those lie. Each is within a sphere whose radius is about 0.4 of its atom's shortest bond, so a change in that bond at the face changes the value by that alone.", "The cut breaks 24.9 Sr–O (2.63 to 2.72 Å), 2.1 Al–O (1.91 Å) and 2.1 Ru–O (1.93 Å) bonds per nm², for the two new faces together.", "The slab's atoms weren't shaken in DFT, so any distortion that orders the orbitals at the face may have been missed. In our tests with a U on six faces whose ions have a choice of orbitals, shaking lowered two surface energies, by 12 and 23%.", "The slab is bare and stoichiometric. A learned potential (PET-OMat) chose its cut and starting positions, from which r²SCAN relaxed it, with its middle held. A reconstruction may have been missed.", "The remaining notes are on the crystal's structure and ground state.", "r²SCAN can choose the wrong magnetic order, or give one to a crystal that really has none."], "caution": "The crystal's structure or ground state is in some doubt; see the notes after the results.", "structure": {"cell": {"a": 5.434, "b": 12.527, "c": 5.431}, "sites": [["Sr", "4i", 0, 0.3528, 0], ["Sr", "4j", 0, 0.1435, 0.5], ["Al", "2a", 0, 0, 0], ["Ru", "2c", 0.5, 0, 0.5], ["O", "4i", 0, 0.1541, 0], ["O", "4j", 0, 0.3408, 0.5], ["O", "8o", 0.2486, 0, 0.249]], "relaxed_in": "r²SCAN", "starting_structure": "a calculated one, made by putting other elements into a structure from the Materials Project or the Crystallography Open Database and relaxing it with the learned potential PET-OMat", "slab": {"atoms": 252, "thickness_A": 17.3, "surface_cell": {"a": 7.68, "b": 25.05, "gamma": 90.0}}}, "values": {"surface_energy_J_per_m2": 1.26, "ionisation_energy_eV": 4.32, "electron_affinity_eV": 2.99, "ionisation_energy_hse06_eV": 5.17, "electron_affinity_hse06_eV": 2.7, "gap_at_face_eV": 0.45, "filled_surface_states_above_valence_top_eV": 0.77, "empty_surface_states_below_conduction_bottom_eV": 0.11, "tensile_surface_stress_averaged_over_directions_N_per_m": 1.8, "outer_atoms_move_out_from_slab_middle_A": {"O": {"least": -0.17, "greatest": 0.11}, "Sr": -0.12, "Al": -0.14, "Ru": -0.09}, "moment_within_spheres_of_topmost_atoms_μB": {"Ru": 1.35}, "their_moment_within_spheres_in_the_crystal_μB": {"Ru": 1.48}}, "ground_state": {"method": "r²SCAN", "program": "dft", "energy_above_hull_meV_per_atom": 0, "magnetic_order": "antiferromagnetic"}, "notes_on_the_results": {"notes": ["The remaining notes are on the crystal's structure and ground state.", "Without a U, the gap in r²SCAN of a compound with moments on an open d shell can be several times too narrow.", "The ground state leaves out spin–orbit coupling, which is strong on Ru, and can change or remove the moments, and with them the order and any gap."]}, "run_times": {"this_property": ["The learned potential PET-OMat, first guess at the structure, which DFT may not use (28 atoms): 10 s on 4 vCPUs (AMD EPYC).", "The learned potential PET-OMat, screening and relaxations of candidate slabs, 6 runs: from 9 s (at most 96 atoms) to 5.5 min (at most 200 atoms, 7 faces) on 16 vCPUs, summing to 12 min.", "r²SCAN relaxation in a fixed cell, 7 runs (spin-polarised, cell with vacuum): from 29 s (56 atoms, 9 k-points, 4 steps) to 7.4 min (252 atoms, 3 k-points, 7 steps) on 16 vCPUs (AMD EPYC), summing to 25 min.", "r²SCAN single point, 13 runs (spin-polarised): from 10 s (28 atoms, 36 k-points) to 11 min (252 atoms, 8 k-points, cell with vacuum) on 16 vCPUs (AMD EPYC), summing to 31 min.", "r²SCAN single point with band energies, 2 runs (spin-polarised, cell with vacuum): 79 s (84 atoms, 9 k-points, bands at 13 k-points) and 19 min (252 atoms, 8 k-points, bands at 11 k-points) on 16 vCPUs (AMD EPYC).", "r²SCAN single point with band energies (28 atoms, 18 k-points, bands at 1 k-point, spin-polarised): 18 s on 4 vCPUs (Intel Xeon).", "HSE06 single point with band energies (28 atoms, 18 k-points, bands at 4 k-points, spin-polarised): 46 s on 16 vCPUs (AMD EPYC).", "HSE06 single point, 2 runs (4 k-points, spin-polarised, cell with vacuum): 1.9 min (56 atoms) and 13 min (112 atoms) on 16 vCPUs (AMD EPYC).", "HSE06 single point (168 atoms, 3 k-points, spin-polarised, cell with vacuum): 13 min on 32 vCPUs (Intel Xeon).", "Together these used 35 vCPU-hours.", "These runs were for 3 cuts of its faces together."]}}